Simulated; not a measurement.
{"formula": "Co2Fe3Sn(PO4)6", "space_group": "P1", "property": "magnetic moments under pressure", "method": {"name": "r²SCAN+U (U = 2.3 eV on Co and 2.5 eV on Fe), from cells of slightly less and more volume with the shape and atoms relaxed, at 0 K", "program": "dft", "known_error": "In our tests of r²SCAN on three strongly magnetic metals, the net moment's fall with pressure was within 12% of the measured one in two of them, but three times too small in YFe₂, and in 29 crystals whose d ln m/d ln V was 1 or more, another meta-GGA found no magnetic order in half, and typically differed by a factor of two in the rest."}, "notes": ["The values leave out spin–orbit coupling.", "The remaining notes are on the crystal's structure and ground state.", "r²SCAN+U can choose the wrong magnetic order, or give one to a crystal that really has none.", "With a U, an order of the d orbitals can distort a crystal far more than it really does."], "caution": "Some of these results are doubtful; see the notes after them.", "values": {"log_moment_slope_with_log_volume": -0.16, "hydrostatic_bulk_modulus_GPa": 115}, "structure": {"cell": {"a": 8.433, "b": 8.455, "c": 8.469, "alpha": 61.03, "beta": 61.09, "gamma": 61.21}, "sites": [["Co", "1a", 0, 0, 0], ["Co", "1a", 0.4946, 0.4952, 0.4966], ["Fe", "1a", 0.1445, 0.147, 0.1449], ["Fe", "1a", 0.353, 0.3553, 0.354], ["Fe", "1a", 0.8541, 0.8558, 0.8533], ["Sn", "1a", 0.6424, 0.6426, 0.6405], ["P", "1a", 0.0466, 0.4504, 0.7514], ["P", "1a", 0.2453, 0.957, 0.546], ["P", "1a", 0.449, 0.7521, 0.0464], ["P", "1a", 0.5467, 0.2464, 0.9568], ["P", "1a", 0.7508, 0.0502, 0.4494], ["P", "1a", 0.9569, 0.5486, 0.2448], ["O", "1a", 0.0004, 0.3933, 0.1751], ["O", "1a", 0.0609, 0.2518, 0.9092], ["O", "1a", 0.089, 0.941, 0.7455], ["O", "1a", 0.1075, 0.5087, 0.3193], ["O", "1a", 0.1761, 0.9976, 0.3913], ["O", "1a", 0.2426, 0.439, 0.592], ["O", "1a", 0.2488, 0.9076, 0.0612], ["O", "1a", 0.319, 0.1093, 0.5035], ["O", "1a", 0.3939, 0.173, 0.998], ["O", "1a", 0.4037, 0.7555, 0.5598], ["O", "1a", 0.4373, 0.5935, 0.2418], ["O", "1a", 0.4867, 0.6831, 0.8914], ["O", "1a", 0.5011, 0.3211, 0.1088], ["O", "1a", 0.5584, 0.405, 0.7557], ["O", "1a", 0.5916, 0.2458, 0.4351], ["O", "1a", 0.6052, 0.8249, 0.9974], ["O", "1a", 0.6826, 0.8942, 0.4854], ["O", "1a", 0.7477, 0.0928, 0.94], ["O", "1a", 0.7548, 0.5604, 0.4033], ["O", "1a", 0.8182, 0.003, 0.608], ["O", "1a", 0.8925, 0.4825, 0.6829], ["O", "1a", 0.9093, 0.063, 0.2513], ["O", "1a", 0.9401, 0.7485, 0.0889], ["O", "1a", 0.9948, 0.6102, 0.819]], "relaxed_in": "r²SCAN+U (U = 2.3 eV on Co and 2.5 eV on Fe)", "starting_structure": "a calculated one from the Alexandria database"}, "ground_state": {"method": "r²SCAN+U", "program": "dft", "energy_above_hull_meV_per_atom": 46, "magnetic_order": "ferrimagnetic", "kind_of_order_is_decided_in_this_method": false}, "notes_on_the_results": {"notes": ["With 2% less and more volume (steps of 0.02 in ln V), and the shape and atoms relaxed, in the same magnetic order, the pressure changes by +2.45 and −2.17 GPa, which is a bulk modulus of 115 GPa. Each 1% of volume changes a by 0.44%, b by 0.45% and c by 0.48%, and the angles too.", "The integral of the spin density's size, which is 0.58 μB per atom, changes by +0.54% when squeezed and by −0.11% when stretched, so d ln m/d ln V is −0.16. The net moment changes by 0.000 and −0.001 μB per formula unit.", "Its elastic constants didn't settle whether the structure is mechanically stable, and these results are for it with its symmetry kept.", "The remaining notes are on the crystal's structure and ground state.", "The crystal's structure is within 0.1 Å of space group R3.", "The crystal's relaxation began in space group R3 with 36 atoms in the primitive cell, and didn't keep that symmetry.", "The magnetic order is undecided, since the lowest states are too close to rank with confidence.", "The ground state's Fermi level lies about 0.1 eV below a gap of about 2.4 eV, with 1 hole between them for every 36 atoms. A functional without exact exchange, or a high symmetry, can spread out a carrier that the real crystal traps.", "The crystal comes out as a metal with its U, which suits insulators: a U favours moments, and an order of charges or orbitals that would open a gap can be missed."]}, "run_times": {"this_property": ["r²SCAN+U relaxation in a fixed cell, 11 runs (36 atoms, 6×6×6 k-mesh, spin-polarised): from 3.4 min (1 step) to 88 min (5 steps) on 16 vCPUs, summing to 6.4 h."]}}